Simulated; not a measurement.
{"material": "amorphous SiO₂/largely crystalline HfO₂ with an oxide layer of 75% La and 25% Sn", "family": "dipole layers between amorphous silica and largely crystalline hafnia", "design": {"dopant": "Sn", "codopant": "La", "share": 75}, "added_cations_1e14_per_cm2": {"La": 5.44, "Sn": 1.81}, "method": "Learned potentials made this structure. NEP89 quenched the two films, and PET-MAD relaxed them, and then, with every mass set to 25 u, melted the middle of the stack at 5000 K, held it at 3200 K for 4.5 ps, cooled it to 1400 K in 9 ps and then to 100 K, and relaxed it. r²SCAN at 500 eV (PAW, Γ point, dipole correction) then relaxed it for up to 12 steps, towards 0.12 eV/Å. Atoms tagged 0 stayed where the potentials put them, and those tagged 2 moved as one body. The undoped stacks' and crystalline oxides' values were calculated beforehand in the DFT code, with the same PAW files. A threshold shift is the vacuum step of a blank, which is the same stack with a layer of HfO₂, less this stack's.", "check_against_measurements": "This method missed its check: for six elements, differences between mean shifts were 0.32 V off, where 0.25 was allowed and predicting no change gives 0.44. That supports a large change's direction, and not its size. The other quantities are unchecked. No measured shift was compared for Sn.", "limits": "There is no silicon channel, gate metal or fixed charge, and the layer was put at the interface by hand. The potentials have no explicit long-range electrostatics. PET-MAD's energies favour large dipoles more than r²SCAN's do, so it probably exaggerates differences between layers. The slab's free faces can set its gap. The melt's height is fixed by an assumed volume for each oxide, which the added thickness mostly repeats.", "note": "This is one small glass. Its step scatters from glass to glass by 0.6 to 1.2 V, depending on the layer, so only the mean of many is a prediction. A state's shares are as the DFT code divides it among the atoms, and another division would give other shares.", "zero_of_the_shifts": "The blank only adds HfO₂ to HfO₂, which should shift nothing, yet its vacuum step lies 0.26 ± 0.05 V from that of the stack with no layer, for an unknown cause. So the zero of these shifts is unsure by about that much, and those from the blank were mostly more negative than the measured ones.", "threshold_shift_of_all_cells_V": {"mean": -0.511, "standard_error": 0.065, "cells": 123, "mean_from_the_stack_with_no_layer": -0.237}, "r2SCAN": {"vacuum_step_hafnia_less_silica_eV": 0.024, "slab_gap_eV": 3.225, "highest_filled_state_shares": {"Si": 0.0, "O": 0.95, "Hf": 0.05, "La": 0.0, "Sn": 0.0}, "lowest_empty_state_shares": {"Si": 0.08, "O": 0.58, "Hf": 0.01, "La": 0.05, "Sn": 0.28}, "threshold_shift_V": -1.552, "largest_force_left_eV_per_angstrom": 0.106, "dopants": {"La": {"effective_coordination_number": 4.78, "oxygen_bond_angstrom": 2.388, "share_of_its_oxygens_on_Si": 0.59, "share_of_its_oxygens_on_Hf": 0.45}, "Sn": {"effective_coordination_number": 5.39, "oxygen_bond_angstrom": 2.059, "share_of_its_oxygens_on_Si": 0.73, "share_of_its_oxygens_on_Hf": 0.18}}, "Si_O_Si_bridges": 39, "oxygens_on_one_Si": 18, "O_O_bonds": 0}, "structure_from_the_learned_potentials": {"cell_angstrom": [10.5, 10.5, 30.0], "elements": "Si O O O O O O O O O Si O Si O O Si Si Si O O O O Si O O O O O Si O O Si O O O Si Si O O O O O O O O Si O Si O O Si Si Si O Si Si Si Si O O Si O O Si O O O Si O O Si O O O Hf Hf Hf O O Hf Hf O O O O Hf O O O Hf O O Hf O O O Hf O O Hf Hf Hf O Hf O O O O Hf O Hf O O O Hf Hf O O O O Hf O Hf O Hf O O O O Hf O O O O O O O Hf O O O O Hf Hf La O La O O La O O Sn O O Sn O O La O La O La O O", "tags": "101111111000101100001001001001001111110001001000101111111000110011000111211211111111222211121212121221211221222221112122212122121222112111211222111111111111111111111", "positions_angstrom": [[5.03, 6.171, 14.957], [1.604, 3.578, 8.852], [9.052, 1.562, 9.911], [3.001, 3.92, 11.026], [5.604, 7.009, 16.227], [8.03, 9.639, 9.998], [4.249, 0.777, 18.69], [5.898, 4.669, 10.57], [4.972, 9.879, 13.644], [5.848, 6.997, 9.215], [1.526, 3.075, 7.319], [8.261, 9.441, 5.588], [9.724, 2.256, 11.225], [1.726, 1.472, 7.254], [2.026, 7.534, 10.052], [2.285, 5.406, 13.789], [8.939, 3.014, 6.234], [4.393, 4.19, 7.261], [9.164, 0.213, 7.711], [5.529, 4.785, 6.203], [3.347, 1.793, 9.766], [5.599, 0.946, 6.417], [9.341, 0.075, 6.094], [1.959, 6.208, 12.397], [7.541, 5.536, 7.772], [2.897, 3.779, 6.656], [0.853, 2.254, 10.979], [0.413, 10.182, 5.832], [8.28, 0.438, 9.032], [6.064, 6.46, 13.747], [4.138, 5.215, 8.494], [7.196, 8.347, 6.22], [3.119, 8.601, 12.288], [8.508, 8.08, 12.206], [8.795, 0.145, 14.92], [9.458, 1.388, 14.097], [1.356, 8.942, 9.619], [9.119, 3.696, 11.573], [1.435, 9.415, 8.072], [3.192, 10.084, 6.183], [8.231, 4.339, 5.531], [0.471, 1.866, 14.57], [5.116, 2.912, 7.957], [6.744, 0.899, 8.746], [8.44, 6.965, 9.952], [7.1, 5.345, 6.213], [7.702, 2.66, 7.258], [7.386, 6.855, 8.716], [2.339, 10.07, 10.234], [7.171, 6.848, 5.532], [4.952, 5.755, 9.809], [3.83, 10.047, 12.468], [2.126, 2.894, 10.203], [6.388, 3.759, 13.214], [3.743, 0.216, 9.746], [2.799, 7.21, 11.454], [8.869, 8.434, 10.688], [1.708, 10.411, 6.815], [7.702, 8.119, 7.75], [9.097, 1.572, 5.442], [4.871, 0.326, 15.036], [0.976, 5.55, 14.724], [4.488, 10.1, 8.412], [6.295, 1.896, 7.555], [10.393, 8.872, 10.281], [4.668, 0.002, 11.099], [5.653, 8.899, 6.238], [4.717, 10.113, 6.803], [10.487, 3.394, 6.745], [4.157, 6.497, 11.004], [3.506, 4.25, 16.754], [4.81, 4.576, 15.618], [4.743, 5.964, 24.557], [8.806, 9.16, 20.362], [2.49, 7.72, 20.235], [6.181, 9.467, 23.031], [10.4, 5.652, 19.378], [6.021, 10.183, 15.967], [7.011, 4.756, 18.48], [0.237, 2.395, 19.159], [10.43, 9.654, 19.311], [2.964, 8.107, 18.171], [8.774, 6.228, 20.324], [6.898, 7.706, 18.523], [2.301, 5.966, 24.506], [0.931, 2.466, 23.025], [9.993, 9.466, 24.557], [5.067, 0.717, 22.739], [2.693, 5.601, 16.973], [7.69, 0.464, 20.465], [9.515, 1.015, 19.963], [10.316, 7.716, 22.743], [8.261, 0.815, 16.914], [5.068, 7.715, 22.744], [9.618, 2.225, 17.364], [10.317, 4.217, 22.741], [5.459, 2.291, 18.747], [2.301, 2.466, 24.499], [1.331, 2.436, 20.909], [8.847, 4.214, 24.134], [6.184, 2.466, 23.036], [7.551, 4.456, 20.312], [9.993, 5.965, 24.557], [7.362, 7.686, 20.454], [6.342, 9.461, 20.891], [5.067, 4.214, 22.743], [2.342, 0.713, 22.544], [1.164, 5.916, 20.934], [0.932, 5.967, 23.031], [2.301, 9.469, 24.504], [3.595, 4.213, 24.131], [7.552, 2.468, 24.513], [7.595, 4.211, 22.55], [9.465, 9.911, 17.57], [2.755, 4.253, 20.441], [7.516, 6.318, 17.091], [7.594, 0.721, 22.55], [3.918, 2.568, 20.418], [7.594, 7.715, 22.549], [4.742, 9.465, 24.555], [3.595, 0.714, 24.129], [9.425, 3.832, 19.822], [6.181, 5.964, 23.033], [8.392, 7.588, 15.829], [3.596, 7.714, 24.133], [7.552, 9.469, 24.504], [6.329, 5.976, 20.966], [2.345, 4.217, 22.545], [1.214, 9.477, 20.914], [8.846, 7.715, 24.133], [9.995, 2.464, 24.554], [10.316, 0.715, 22.739], [3.697, 9.343, 20.373], [2.471, 3.107, 16.201], [4.742, 2.463, 24.558], [6.699, 2.465, 20.521], [3.576, 6.025, 20.2], [2.839, 0.691, 20.361], [7.552, 5.967, 24.506], [7.706, 4.855, 15.668], [6.987, 0.568, 18.587], [2.344, 7.715, 22.549], [0.932, 9.466, 23.029], [8.847, 0.715, 24.134], [10.046, 4.084, 15.868], [9.737, 5.821, 17.443], [7.363, 8.619, 14.298], [8.512, 2.597, 14.678], [1.405, 0.672, 18.892], [4.992, 9.125, 18.168], [3.474, 6.393, 14.457], [3.313, 0.308, 15.534], [2.49, 1.962, 14.572], [6.58, 2.305, 16.877], [2.995, 0.922, 12.838], [6.534, 3.305, 15.15], [2.817, 3.836, 13.625], [9.432, 1.214, 12.491], [4.727, 2.896, 11.913], [0.614, 7.656, 18.993], [7.636, 5.336, 12.118], [5.052, 1.887, 14.527], [1.471, 7.352, 16.671], [4.247, 3.733, 18.073], [1.352, 4.15, 18.905]]}, "structure_after_r2SCAN": {"cell_angstrom": [10.5, 10.5, 30.0], "elements": "Si O O O O O O O O O Si O Si O O Si Si Si O O O O Si O O O O O Si O O Si O O O Si Si O O O O O O O O Si O Si O O Si Si Si O Si Si Si Si O O Si O O Si O O O Si O O Si O O O Hf Hf Hf O O Hf Hf O O O O Hf O O O Hf O O Hf O O O Hf O O Hf Hf Hf O Hf O O O O Hf O Hf O O O Hf Hf O O O O Hf O Hf O Hf O O O O Hf O O O O O O O Hf O O O O Hf Hf La O La O O La O O Sn O O Sn O O La O La O La O O", "tags": "101111111000101100001001001001001111110001001000101111111000110011000111211211111111222211121212121221211221222221112122212122121222112111211222111111111111111111111", "positions_angstrom": [[5.453, 6.022, 14.902], [1.604, 3.578, 8.852], [9.079, 1.552, 9.901], [3.11, 3.907, 10.979], [6.08, 6.876, 16.12], [8.056, 9.63, 9.995], [5.043, 0.798, 18.69], [5.982, 4.65, 10.509], [5.23, 9.797, 13.553], [5.848, 6.997, 9.215], [1.526, 3.075, 7.319], [8.261, 9.441, 5.588], [9.881, 2.176, 11.183], [1.726, 1.472, 7.254], [2.087, 7.541, 10.096], [2.649, 5.37, 13.795], [8.939, 3.014, 6.234], [4.393, 4.19, 7.261], [9.164, 0.213, 7.711], [5.529, 4.785, 6.203], [3.426, 1.78, 9.73], [5.599, 0.946, 6.417], [9.341, 0.075, 6.094], [2.144, 6.189, 12.461], [7.541, 5.536, 7.772], [2.897, 3.779, 6.656], [0.992, 2.146, 10.899], [0.413, 10.182, 5.832], [8.28, 0.438, 9.032], [6.44, 6.295, 13.648], [4.138, 5.215, 8.494], [7.196, 8.347, 6.22], [3.242, 8.599, 12.302], [8.632, 8.037, 12.183], [9.273, -0.034, 14.858], [9.85, 1.238, 14.02], [1.407, 8.938, 9.625], [9.356, 3.638, 11.553], [1.435, 9.415, 8.072], [3.192, 10.084, 6.183], [8.231, 4.339, 5.531], [0.86, 1.757, 14.442], [5.116, 2.912, 7.957], [6.744, 0.899, 8.746], [8.471, 6.964, 9.916], [7.1, 5.345, 6.213], [7.702, 2.66, 7.258], [7.386, 6.855, 8.716], [2.376, 10.071, 10.241], [7.171, 6.848, 5.532], [4.989, 5.726, 9.804], [4.043, 10.003, 12.446], [2.226, 2.883, 10.167], [6.711, 3.545, 13.1], [3.78, 0.203, 9.753], [2.903, 7.211, 11.476], [8.917, 8.427, 10.666], [1.708, 10.411, 6.815], [7.702, 8.119, 7.75], [9.097, 1.572, 5.442], [5.138, 0.173, 14.993], [1.438, 5.556, 14.83], [4.488, 10.1, 8.412], [6.295, 1.896, 7.555], [10.43, 8.853, 10.242], [4.78, -0.062, 11.026], [5.653, 8.899, 6.238], [4.717, 10.113, 6.803], [10.487, 3.394, 6.745], [4.24, 6.481, 11.009], [3.987, 4.15, 16.718], [5.232, 4.435, 15.508], [5.531, 5.864, 24.463], [9.539, 9.057, 20.158], [3.216, 7.659, 20.152], [6.97, 9.367, 22.936], [11.13, 5.583, 19.227], [6.26, 9.976, 15.891], [7.482, 4.313, 18.522], [0.997, 2.321, 19.072], [11.194, 9.58, 19.192], [3.716, 8.106, 18.117], [9.528, 6.108, 20.236], [7.511, 7.483, 18.488], [3.09, 5.866, 24.412], [1.72, 2.366, 22.931], [10.782, 9.366, 24.463], [5.855, 0.617, 22.645], [3.298, 5.563, 16.925], [8.453, 0.376, 20.376], [10.288, 0.917, 19.88], [11.104, 7.616, 22.648], [9.019, 0.778, 16.864], [5.856, 7.615, 22.65], [10.316, 2.205, 17.295], [11.106, 4.117, 22.647], [6.248, 2.401, 18.678], [3.09, 2.366, 24.404], [2.118, 2.357, 20.796], [9.636, 4.114, 24.04], [6.973, 2.366, 22.941], [8.334, 4.316, 20.302], [10.782, 5.865, 24.463], [8.138, 7.567, 20.375], [7.108, 9.36, 20.771], [5.855, 4.115, 22.649], [3.131, 0.614, 22.449], [1.888, 5.846, 20.815], [1.721, 5.867, 22.937], [3.09, 9.37, 24.41], [4.383, 4.113, 24.037], [8.34, 2.368, 24.419], [8.383, 4.111, 22.456], [10.265, 9.886, 17.418], [3.49, 4.219, 20.331], [8.02, 6.118, 17.056], [8.383, 0.621, 22.456], [4.706, 2.591, 20.38], [8.382, 7.616, 22.455], [5.53, 9.365, 24.46], [4.384, 0.614, 24.035], [10.184, 3.732, 19.754], [6.97, 5.864, 22.939], [8.808, 7.404, 15.807], [4.384, 7.614, 24.038], [8.34, 9.369, 24.41], [7.112, 5.861, 20.886], [3.133, 4.117, 22.451], [1.892, 9.296, 20.811], [9.635, 7.615, 24.039], [10.784, 2.364, 24.46], [11.104, 0.615, 22.645], [4.404, 9.31, 20.326], [2.894, 3.037, 16.189], [5.531, 2.363, 24.463], [7.469, 2.335, 20.519], [4.321, 5.982, 20.112], [3.643, 0.715, 20.266], [8.34, 5.867, 24.412], [8.081, 4.697, 15.569], [7.777, 0.508, 18.484], [3.133, 7.615, 22.454], [1.72, 9.366, 22.935], [9.636, 0.615, 24.04], [10.453, 4.033, 15.769], [10.043, 5.571, 17.455], [7.656, 8.471, 14.386], [8.922, 2.415, 14.678], [2.179, 0.605, 18.812], [5.761, 9.147, 18.263], [3.908, 6.327, 14.373], [3.567, 0.141, 15.458], [2.862, 1.88, 14.588], [7.118, 2.127, 16.74], [3.256, 0.902, 12.812], [6.94, 3.118, 15.04], [3.141, 3.798, 13.6], [9.666, 1.104, 12.422], [4.87, 2.87, 11.892], [1.327, 7.547, 18.776], [7.84, 5.272, 12.011], [5.316, 1.757, 14.545], [2.348, 7.47, 16.518], [4.782, 3.614, 17.988], [2.061, 4.088, 18.792]]}, "run_times": ["melt and quench of 2 cells with the learned potential PET-MAD, 64 runs (165 atoms): 2,073 to 5,273 s each on 4 vCPUs (AMD EPYC, Intel Xeon).", "r²SCAN relaxation, 128 runs (165 atoms): 131 to 2,076 s each on 16 vCPUs (AMD EPYC, Intel Xeon).", "HSE06 single point, 4 runs (165 atoms): 405 to 463 s each on 16 vCPUs (AMD EPYC)."]}